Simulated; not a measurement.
{"material": "Aem2 Ta₃S₂(010) on Pm-3m TbMg(100)", "family": "joints between two conductors", "design": {"substrate": "TbMg", "film": "Ta3S2", "fit": 1}, "method": "One abrupt interface between two stoichiometric slabs in vacuum, at 0 K, with the film strained to the substrate. Indices are on the axes of each space group's standard setting. Each crystal was relaxed beforehand in r²SCAN+rVV10 in VASP. The learned potential PET-MAD ranked its faces and endings, and with D3 chose the arrangement, and but for magnetic metals and some other magnets set the film's thinning and inner displacements and each slab's far face, which DFT holds as they are. r²SCAN+rVV10 in our DFT code (PAW, 480 eV, dipole correction) relaxed up to 6 Å on each side of the interface, and the same atoms of each slab alone, for up to three pairs of endings. The values are those of the pair with the highest work of separation less the cost of its two cuts, which is the potential's less what the bare slabs gain in DFT.", "check_against_measurements": {"summary": "The works were compared with published values for 30 pairs. The 6 pairs of solid elements, whose values rest on estimated surface energies, were 0.27 J/m² off (root mean square), but the 24 of a metal on a carbide, nitride or boride, mostly measured as liquid drops and then raised by 28% (the median by which the solid metals' calculated surface energies exceed their liquids' measured surface tensions), were 1.3 J/m² too high on average, and their differences hardly beat predicting none (1.15 against 1.26 J/m²). The work functions of 41 faces, nearly all of elements, were 0.31 eV off, and 0.11 eV too low on average. Works between other compounds, and the distance, are unchecked. About a fifth of the library was added after this comparison: most of its magnets, ordered alloys and semimetals, every crystal of over 24 atoms, and those with Pr, Nd or a noble gas.", "properties": {"work of separation": {"bar": "missed, with an error in a change of 1.18 J/m², against a bar of 0.45 and 1.44 for predicting no change", "least_change_taken_as_resolved": "1.45 J/m²"}, "contact potential": {"bar": "missed, with an error in a change of 0.41 eV, against a bar of 0.30 and 0.82 for predicting no change", "least_change_taken_as_resolved": "0.45 eV"}}}, "known_limit": "Where our DFT code holds a lanthanide's 4f shell in the core, it uses pslibrary's PAW files with an added f projector. That projector was set by agreement with VASP, so a repeat in VASP isn't wholly independent.", "warnings": ["The 4f electrons of Tb are held in the core, as for a trivalent atom, by pslibrary's PAW files with an added f projector that was set by agreement with VASP.", "Nothing tests how far the two crystals would react in time, or whether this interface could be grown. Other faces, endings or oxygen contents can give very different values."], "substrate": {"formula": "TbMg", "space_group": "Pm-3m", "lattice_lengths_A": [3.788, 3.788, 3.788], "face": "(100)", "cells_in_the_ending": 1, "outer_planes_before_relaxing": "Tb, Mg at 1.9 Å", "on_the_relaxed_bare_face": "each element's outermost atom lies at a depth of 0.0 Å for Tb and 1.8 Å for Mg", "bare_work_function_eV": 2.91}, "film": {"formula": "Ta3S2", "space_group": "Aem2", "lattice_lengths_A": [7.476, 17.226, 5.619], "face": "(010)", "cells_in_the_ending": 1, "outer_planes_before_relaxing": "S₂, Ta₂S₂ at 1.2 Å, Ta₂ at 2.2 Å", "on_the_relaxed_bare_face": "each element's outermost atom lies at a depth of 0.0 Å for S and 1.3 Å for Ta", "note": "The lattice lengths are the unstrained crystal's, and the bare levels the strained film's.", "bare_work_function_eV": 4.94}, "fit": "2 cells of Ta₃S₂(010) on 6 of TbMg(100), with [100] along [010], in 86.1 Å² and 128 atoms; the film is strained by +1.4% and +1.1% in the plane and −0.5% along its normal", "values": {"work_of_separation_J_per_m2": 2.1, "shortest_distance_across_A": 2.56, "contact_potential_eV": 2.02}, "standard_errors": {}, "definitions": {"work_of_separation_J_per_m2": "The energy to part the interface into two relaxed slabs, with the film still strained.", "shortest_distance_across_A": "The shortest distance between an atom of the substrate and one of the film.", "contact_potential_eV": "The film's work function less the substrate's, on the bare faces that join."}, "search": ["the learned potential PET-MAD, with D3's dispersion, relaxed 32 placings of 2 pairs of endings, and has a work of separation of 2.43 J/m² for this one", "TbMg ends, before relaxing and in one cell of its face, in Tb, Mg at 1.9 Å", "Ta₃S₂ ends, before relaxing and in one cell of its face, in S₂, Ta₂S₂ at 1.2 Å, Ta₂ at 2.2 Å", "the potential has no spin, and was given Y in place of Tb"], "other_endings": ["in the same DFT with TbMg ending in Mg, Tb at 1.9 Å, which ranks 1.10 J/m² behind: contact potential +1.35 eV and work of separation 1.00 J/m², with a bare work function of 3.59 eV for TbMg and S–Mg nearest across (its joined cell's furthest atom, of S, moved 2.27 Å; less sure, for a rearranged joined cell and the start of a reaction or of mixing)"], "bonding": "shortest distance across 2.56 Å (S–Tb, the film's atom first); contacts within 1.17 times their covalent radii and 0.7 Å of both atoms' shortest: S–Tb 19.7 per nm² at 2.56–3.38 Å, Ta–Tb 1.2 per nm² at 3.36 Å", "structure": {"cell_A": [[7.577, 0.0, 0.0], [0.0, 11.365, 0.0], [0.0, 0.0, 44.8]], "symbols": "Mg Tb Mg Tb Mg Tb Mg Tb Mg Tb Mg Tb Mg Tb Mg Tb Mg Tb Mg Tb Mg Tb Mg Tb Mg Tb Mg Tb Mg Tb Mg Tb Mg Tb Mg Tb Mg Tb Mg Tb Mg Tb Mg Tb Mg Tb Mg Tb S S Ta Ta S S Ta Ta Ta Ta Ta Ta Ta Ta S S Ta Ta S S S S Ta Ta S S Ta Ta Ta Ta Ta Ta Ta Ta S S Ta Ta S S S S Ta Ta S S Ta Ta Ta Ta Ta Ta Ta Ta S S Ta Ta S S S S Ta Ta S S Ta Ta Ta Ta Ta Ta Ta Ta S S Ta Ta S S", "substrate_atoms": 48, "positions_from_the_learned_potential_A": [[1.89, 1.89, 7.03], [7.57, 11.36, 8.98], [1.9, 1.89, 10.9], [0.0, 0.0, 12.78], [1.89, 1.89, 14.67], [7.56, 11.36, 16.4], [1.58, 1.75, 18.39], [0.09, 11.37, 20.95], [1.89, 5.68, 7.03], [7.57, 3.79, 8.98], [1.9, 5.68, 10.9], [0.0, 3.79, 12.78], [1.89, 5.68, 14.67], [0.0, 3.81, 16.54], [1.69, 5.67, 18.6], [7.35, 3.55, 20.92], [1.89, 9.47, 7.03], [7.57, 7.58, 8.98], [1.9, 9.47, 10.9], [0.0, 7.58, 12.78], [1.89, 9.47, 14.67], [0.0, 7.55, 16.58], [1.69, 9.59, 18.53], [0.12, 7.76, 20.9], [5.68, 1.89, 7.03], [3.79, 11.36, 8.98], [5.68, 1.89, 10.9], [3.79, 0.0, 12.78], [5.68, 1.89, 14.67], [3.79, 0.0, 16.6], [5.92, 1.84, 18.5], [3.9, 0.04, 20.11], [5.68, 5.68, 7.03], [3.79, 3.79, 8.98], [5.68, 5.68, 10.9], [3.79, 3.79, 12.78], [5.68, 5.68, 14.67], [3.79, 3.78, 16.66], [5.84, 5.65, 18.62], [3.53, 3.48, 20.16], [5.68, 9.47, 7.03], [3.79, 7.58, 8.98], [5.68, 9.47, 10.9], [3.79, 7.58, 12.78], [5.68, 9.47, 14.67], [3.79, 7.59, 16.64], [6.02, 9.6, 18.4], [3.93, 7.86, 20.08], [2.61, 4.04, 37.77], [4.94, 6.89, 37.77], [3.02, 7.69, 36.49], [4.52, 4.85, 36.49], [0.68, 6.99, 36.51], [6.86, 4.14, 36.5], [1.64, 4.86, 35.59], [5.9, 7.7, 35.58], [3.74, 3.4, 34.12], [3.8, 6.25, 34.13], [1.16, 7.63, 34.18], [6.36, 4.78, 34.17], [5.91, 7.76, 32.74], [1.64, 4.9, 32.75], [6.88, 4.19, 31.87], [0.63, 7.0, 31.88], [4.52, 4.9, 31.73], [2.98, 7.71, 31.74], [5.07, 7.0, 30.58], [2.46, 4.15, 30.58], [2.46, 6.98, 29.18], [5.07, 4.16, 29.19], [2.98, 4.86, 28.03], [4.53, 7.73, 28.04], [0.63, 4.16, 27.88], [6.88, 7.03, 27.9], [1.65, 7.74, 27.02], [5.91, 4.91, 27.03], [3.74, 6.27, 25.67], [3.82, 3.42, 25.65], [1.14, 4.8, 25.6], [6.4, 7.67, 25.6], [5.94, 4.91, 24.24], [1.62, 7.76, 24.22], [6.87, 7.0, 23.3], [0.69, 4.21, 23.29], [4.53, 7.81, 23.32], [3.04, 4.93, 23.34], [5.04, 4.28, 22.04], [2.52, 6.92, 22.03], [2.61, 9.72, 37.77], [4.94, 1.21, 37.77], [3.02, 2.0, 36.49], [4.52, 10.53, 36.49], [0.68, 1.31, 36.51], [6.86, 9.83, 36.5], [1.64, 10.54, 35.59], [5.9, 2.02, 35.58], [3.74, 9.09, 34.12], [3.8, 0.57, 34.13], [1.16, 1.95, 34.18], [6.36, 10.47, 34.17], [5.91, 2.07, 32.74], [1.64, 10.58, 32.75], [6.88, 9.88, 31.87], [0.63, 1.32, 31.88], [4.52, 10.59, 31.73], [2.98, 2.02, 31.74], [5.07, 1.32, 30.58], [2.46, 9.83, 30.58], [2.46, 1.3, 29.18], [5.07, 9.84, 29.19], [2.98, 10.54, 28.03], [4.53, 2.05, 28.04], [0.63, 9.84, 27.88], [6.88, 1.35, 27.9], [1.65, 2.06, 27.02], [5.91, 10.6, 27.03], [3.73, 0.58, 25.62], [3.81, 9.13, 25.64], [1.11, 10.44, 25.54], [6.41, 1.9, 25.55], [5.93, 10.6, 24.15], [1.62, 2.06, 24.18], [6.86, 1.37, 23.16], [0.7, 9.82, 23.11], [4.48, 2.1, 23.23], [3.06, 10.64, 23.22], [5.09, 9.72, 21.83], [2.46, 1.39, 21.87]], "relaxed_positions_A": [[1.89, 1.89, 7.03], [7.57, 11.36, 8.98], [1.9, 1.89, 10.9], [0.0, 0.0, 12.78], [1.89, 1.89, 14.67], [7.56, 11.36, 16.38], [1.6, 1.76, 18.34], [0.15, 11.36, 20.87], [1.89, 5.68, 7.03], [7.57, 3.79, 8.98], [1.9, 5.68, 10.9], [0.0, 3.79, 12.78], [1.89, 5.68, 14.67], [0.03, 3.83, 16.54], [1.7, 5.69, 18.62], [7.35, 3.48, 20.9], [1.89, 9.47, 7.03], [7.57, 7.58, 8.98], [1.9, 9.47, 10.9], [0.0, 7.58, 12.78], [1.89, 9.47, 14.67], [-0.01, 7.54, 16.56], [1.69, 9.57, 18.46], [0.12, 7.85, 20.88], [5.68, 1.89, 7.03], [3.79, 11.36, 8.98], [5.68, 1.89, 10.9], [3.79, 0.0, 12.78], [5.68, 1.89, 14.67], [3.78, -0.0, 16.56], [5.89, 1.84, 18.43], [3.89, 0.02, 20.06], [5.68, 5.68, 7.03], [3.79, 3.79, 8.98], [5.68, 5.68, 10.9], [3.79, 3.79, 12.78], [5.68, 5.68, 14.67], [3.8, 3.8, 16.66], [5.85, 5.64, 18.63], [3.51, 3.45, 20.15], [5.68, 9.47, 7.03], [3.79, 7.58, 8.98], [5.68, 9.47, 10.9], [3.79, 7.58, 12.78], [5.68, 9.47, 14.67], [3.78, 7.57, 16.63], [5.99, 9.59, 18.35], [3.94, 7.88, 20.04], [2.62, 4.04, 37.76], [4.95, 6.89, 37.76], [3.03, 7.69, 36.48], [4.53, 4.85, 36.48], [0.7, 6.99, 36.5], [6.87, 4.14, 36.5], [1.65, 4.86, 35.59], [5.91, 7.7, 35.58], [3.75, 3.4, 34.12], [3.81, 6.25, 34.12], [1.18, 7.63, 34.17], [6.37, 4.78, 34.17], [5.92, 7.76, 32.73], [1.65, 4.9, 32.74], [6.89, 4.19, 31.86], [0.64, 7.0, 31.88], [4.53, 4.9, 31.72], [2.99, 7.71, 31.73], [5.08, 7.0, 30.57], [2.47, 4.15, 30.58], [2.47, 6.98, 29.18], [5.09, 4.16, 29.18], [2.99, 4.86, 28.02], [4.54, 7.73, 28.03], [0.64, 4.16, 27.88], [6.89, 7.03, 27.89], [1.66, 7.74, 27.01], [5.92, 4.91, 27.02], [3.75, 6.28, 25.64], [3.82, 3.44, 25.62], [1.16, 4.78, 25.59], [6.41, 7.66, 25.6], [5.95, 4.9, 24.21], [1.62, 7.74, 24.19], [6.87, 6.99, 23.28], [0.71, 4.21, 23.26], [4.53, 7.83, 23.29], [3.06, 4.95, 23.31], [5.06, 4.29, 22.01], [2.52, 6.96, 22.01], [2.62, 9.72, 37.76], [4.95, 1.21, 37.76], [3.03, 2.0, 36.48], [4.53, 10.53, 36.48], [0.7, 1.31, 36.5], [6.87, 9.83, 36.5], [1.65, 10.54, 35.59], [5.91, 2.02, 35.58], [3.75, 9.09, 34.12], [3.81, 0.57, 34.12], [1.18, 1.95, 34.17], [6.37, 10.47, 34.17], [5.92, 2.07, 32.73], [1.65, 10.59, 32.74], [6.89, 9.88, 31.86], [0.64, 1.32, 31.88], [4.53, 10.59, 31.72], [2.99, 2.02, 31.73], [5.08, 1.32, 30.57], [2.47, 9.83, 30.58], [2.47, 1.3, 29.18], [5.09, 9.84, 29.18], [2.99, 10.54, 28.02], [4.54, 2.05, 28.03], [0.64, 9.84, 27.88], [6.89, 1.35, 27.89], [1.66, 2.06, 27.01], [5.92, 10.6, 27.02], [3.75, 0.6, 25.61], [3.82, 9.14, 25.62], [1.14, 10.45, 25.53], [6.42, 1.92, 25.54], [5.94, 10.6, 24.13], [1.62, 2.05, 24.16], [6.88, 1.39, 23.12], [0.68, 9.82, 23.1], [4.51, 2.11, 23.2], [3.03, 10.65, 23.22], [5.09, 9.76, 21.85], [2.49, 1.37, 21.89]], "largest_force_eV_per_A": 0.057}, "run_times": ["structure search with the learned potential PET-MAD and D3 (128 atoms): 225 s on 16 vCPUs (AMD EPYC).", "r²SCAN+rVV10 relaxation of a slab in our DFT code, 5 runs (48 to 128 atoms): 38 to 849 s each on 16 vCPUs (AMD EPYC, Intel Xeon).", "r²SCAN+rVV10 single point of a slab in our DFT code, 5 runs (48 to 128 atoms): 24 to 567 s each on 16 vCPUs (AMD EPYC, Intel Xeon)."]}